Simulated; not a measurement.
{"subject": "Diffusion of one Cu adatom on Cu(100) with Ti in a quarter of its top layer", "series": ["Adatoms on Cu(100) with Ti in a quarter of its top layer, in which the adatom changes", "Cu adatoms on Cu(100), with a solute in a quarter of its top layer, in which the solute changes"], "substrate": "The cell has Cu₇₆Ti₄ and one adatom, in 10.08 × 10.08 Å at 90°, and is 22.6 Å high. It was cut from the fcc crystal (a = 3.564 Å in PBEsol), with close-packed rows along x, and its lowest 32 atoms are held. The added element's arrangement is a chosen model, p(2×2), and wasn't compared with others, such as mixed, clustered or misfitted ones. In PBEsol the slab's moments of over 0.3 μB are all parallel. The clean slab was relaxed in each semilocal method, also from one random shake, which found nothing lower by over 0.02 eV. No other reconstruction was tried, whatever the real face does.", "method": {"PBEsol": "Plane-wave PAW in the DFT code, with a cutoff of 420 eV (the middle of a smooth one), 3 × 3 k-points centred on Γ, Gaussian smearing of 0.15 eV extrapolated to zero, and a dipole correction. Spin is collinear, with a free moment. Each site and saddle is converged to 0.03 eV/Å on DFT's own forces, and each saddle's DFT curvature along its path is negative or nearly zero, unless a doubt says otherwise. Forces had an SCF tolerance of 1e-6 eV an atom, which is looser than the default. Each energy had the default, and the program's search for lower electronic states. In a magnetic slab that search keeps the order of the slab's moments.", "r²SCAN+rVV10": "Converged in the same way at its own lattice constant (-0.1%), with a cutoff of 450 eV. Its points began at PBEsol's, and it had no search of its own for other sites or paths.", "RPBE": "Converged in the same way at its own lattice constant (+3.1%), with a cutoff of 420 eV. Its points began at PBEsol's, and it had no search of its own for other sites or paths.", "search": "The learned potential PET-MAD-S v1.6.0 and then PET-OMAD-S v1.0.0, corrected to this case's 21 PBEsol points, proposed the structures. From 9 unlike places it found 1 site and traced 2 paths between sites, and 5 exchanges with one surface atom, of which DFT followed the lowest if it came within about 0.6 eV of the hops. Every energy here is DFT's, but which sites a saddle joins, and the stability of each point in other directions, rest on that corrected potential.", "left_out": "The energies have no zero-point or thermal part, and no spin–orbit coupling. The cell is neutral, and the surface has no defects but those named."}, "known_errors": ["No measurement on a strained, capped, alloyed or partly covered metal was compared. Against 87 measured barriers on flat faces, mostly of metals, r²SCAN+rVV10's median error is 26% (0.08 eV), more often too high than too low, which misses our mark of 20%. Between cases that share an adatom or a substrate and differ by over 0.1 eV, it has the right order in 169 of 186 pairs, with a mean error of 47% of the mean difference. The measurements have errors too, and those of different laboratories sometimes differ severalfold. On the 67 that all three have, the median errors are 25% in r²SCAN+rVV10, 26% in PBEsol and 19% in RPBE.", "Against 26 measured adsorption energies of metal atoms, nearly all on metals, r²SCAN+rVV10's median error is 26% (0.53 eV; always guessing the measured median gives 15%), and it binds too strongly in 21. That misses our mark of 10%.", "A harder search from other starts, begun on another potential, was made for 24 random cases of this sort. It changed none of 31 barriers by over 0.03 eV, and 2 more had a value in only one of the searches. Rearranged structures are only met by chance, and it met one over 0.1 eV below the usual search's lowest in 1 of those cases. In one its lowest site was 1.6 eV (20%) higher.", "In 15 random cases on flat metals, two more layers with a finer k-mesh and more vacuum changed barriers by a mean of 0.01 eV (2% of their mean size) and at most 0.03 eV, and adsorption energies by a mean of 0.04 eV (1% or less of their mean size) and at most 0.14 eV. In 1 case the larger cell gave no barrier. In one more the two cells' lowest sites were unlike structures, 2.8 eV apart.", "In 11 random cases on flat metals, a wider cell changed barriers by a mean of 0.01 eV (3% of their mean size) and at most 0.07 eV, and adsorption energies by a mean of 0.04 eV (1% of their mean size) and at most 0.11 eV. In one more the two cells' lowest sites were unlike structures, 1.1 eV apart."], "meanings": "An adsorption energy is from the clean slab and the free atom, and is negative where the atom binds. A barrier for hopping is the highest saddle on the lowest route that was found from the adatom's lowest site to a copy of it, less that site's energy. A structure counts as rearranged, and not as a site, if an atom of the slab has left its place, or if the adatom lies over 2 Å below where it would touch the slab from above (by covalent radii).", "energies_eV": {"barrier for hopping, in the easiest direction": {"PBEsol": 0.661, "r²SCAN+rVV10": 0.644, "RPBE": 0.466}, "adsorption energy": {"PBEsol": -3.606, "r²SCAN+rVV10": -3.607, "RPBE": -2.743}}, "not_found": ["The barrier for exchange with a surface atom isn't given in PBEsol, r²SCAN+rVV10 and RPBE, as PBEsol's lowest route slides a whole endless row of the surface, which only so small a cell allows. That route's top lies 0.29, 0.27 and 0.29 eV above the site."], "agreement_between_methods": ["The barrier for hopping spans 0.195 eV among these 3 methods, or 33% of their mean size.", "The adsorption energy spans 0.864 eV among these 3 methods, or 26% of their mean size.", "They agree on the sign of each energy that more than one of them gives."], "rates_per_second": {"about": "At 25, 100, 250 and 400 °C, for crossing one copy of that saddle from the site that its barrier counts from, by transition-state theory with no tunnelling or recrossing. Every method takes PBEsol's prefactors, which treat the adatom alone, on a held slab, as a quantum harmonic oscillator. The prefactors haven't been checked against measurements, and an error of 0.1 eV in a barrier changes a rate 49-fold at 25 °C and 5.6-fold at 400 °C.", "hopping, in the easiest direction": {"prefactor": "5.2e12, 5.2e12, 5.2e12, 5.1e12 (from vibrations of 3.5, 4.0 and 5.0 THz at the site, and 2.4 and 5.6 THz across the saddle)", "PBEsol": "3.5e1, 6.1e3, 2.2e6, 5.8e7", "r²SCAN+rVV10": "6.8e1, 1.0e4, 3.2e6, 7.8e7", "RPBE": "6.9e4, 2.6e6, 1.7e8, 1.7e9", "fastest_over_slowest": "2.0e3, 4.3e2, 76, 29"}}, "routes_in_PBEsol": {"barrier for hopping, in the easiest direction": "Routes of this height span the whole plane. On the corrected potential one of them has 2 moves, of 2.2 and 2.8 Å, and advances by (0.0, -5.0) Å."}, "sites_and_saddles_in_PBEsol": {"lowest site": {"place": "0.2 Å from a fourfold hollow", "nearest_neighbours_A": "1 Cu at 2.36, 2 Cu at 2.39, 1 Ti at 2.51", "height_over_the_clean_slab's_outermost_atom_A": 1.37, "most_displaced_atom_of_the_slab": "Cu, by 0.16 Å", "adatom's_Bader_charge_e": -0.22, "adatom's_Hirshfeld_moment_muB_along_the_top_layer's": 0.02, "change_in_the_work_function_eV": 0.03, "atoms_around_the_adatom_A": "Cu 0.00 0.00 0.00; Cu -1.23 -1.23 -1.59; Cu 1.38 -1.08 -1.62; Cu -1.08 1.39 -1.62; Ti 1.49 1.49 -1.36; Cu 0.15 0.16 -3.39; Ti 1.42 -3.58 -1.36; Ti -3.59 1.42 -1.36; Cu 0.15 -2.37 -3.38; Cu -2.37 0.15 -3.38"}, "saddle of the hop": {"energy_over_the_lowest_site_eV": 0.661, "place": "0.6 Å from a bridge", "nearest_neighbours_A": "1 Cu at 2.25, 1 Ti at 2.52", "height_over_the_clean_slab's_outermost_atom_A": 1.73, "most_displaced_atom_of_the_slab": "Cu, by 0.10 Å", "adatom's_Bader_charge_e": -0.23, "adatom's_Hirshfeld_moment_muB_along_the_top_layer's": 0.05, "change_in_the_work_function_eV": -0.05, "adatom's_rough_share_of_the_motion_along_the_path": 0.93, "atoms_around_the_adatom_A": "Cu 0.00 0.00 0.00; Cu 0.00 -0.70 -2.14; Ti 0.00 1.84 -1.72; Cu -2.50 -0.66 -1.91; Cu 2.51 -0.66 -1.91; Ti 0.00 -3.17 -1.72; Cu -2.52 1.86 -2.03; Cu 2.52 1.86 -2.03; Cu -1.26 0.61 -3.77; Cu 1.26 0.61 -3.77"}, "saddle of the exchange, whose barrier isn't given": {"nearest_neighbours_A": "1 Cu at 2.28, 1 Cu at 2.35, 1 Cu at 2.37, 1 Ti at 2.93, 1 Ti at 3.00", "height_over_the_clean_slab's_outermost_atom_A": 1.34, "most_displaced_atom_of_the_slab": "Cu, by 1.34 Å, with its neighbours 1 Cu at 2.28, 1 Cu at 2.36, 2 Cu at 2.39, 1 Ti at 2.48, 1 Ti at 2.50, 1 Cu at 2.64 Å", "adatom's_Bader_charge_e": -0.21, "adatom's_Hirshfeld_moment_muB_along_the_top_layer's": 0.04, "change_in_the_work_function_eV": 0.08, "adatom's_rough_share_of_the_motion_along_the_path": 0.02, "atoms_around_the_adatom_A": "Cu 0.00 0.00 0.00; Cu 1.92 -0.07 -1.22; Cu -1.09 1.31 -1.61; Cu -1.20 -1.33 -1.56; Ti 1.30 2.36 -1.16; Ti 1.27 -2.46 -1.15; Cu 0.24 0.02 -3.25; Cu -2.35 0.05 -3.35; Ti -3.65 1.33 -1.36; Cu -3.66 -1.18 -1.68"}}, "clean_surface": {"work_function_eV": {"PBEsol": 4.12, "r²SCAN+rVV10": 4.0, "RPBE": 3.79}, "top_layer's_d_band_centre_from_the_Fermi_level_eV": {"PBEsol": {"Cu": -2.67, "Ti": 0.42}}, "largest_Hirshfeld_moment_of_an_atom_muB": {"PBEsol": 0.88, "r²SCAN+rVV10": 1.4, "RPBE": 1.29}}, "free_atom": {"moment_muB": {"PBEsol": 1.0, "r²SCAN+rVV10": 1.0, "RPBE": 1.0}}, "run_times": ["r²SCAN+rVV10 relaxation of a bulk metal in the DFT code (1 atoms): 8 s on 8 vCPUs (AMD EPYC).", "r²SCAN+rVV10 relaxation of a clean slab (80 atoms): 1,816 s on 16 vCPUs (AMD EPYC).", "PBEsol relaxation of a bulk metal in the DFT code (1 atoms): 7 s on 8 vCPUs (AMD EPYC).", "PBEsol relaxation of a clean slab, 2 runs (80 atoms): 55 to 816 s each on 16 vCPUs (AMD EPYC).", "search for sites and paths on the learned potential PET-MAD-S v1.6.0 (81 atoms): 1,048 s on 8 vCPUs (AMD EPYC).", "PBEsol single points that steer the search in the DFT code, 7 runs (81 atoms): 110 to 270 s each on 16 vCPUs (AMD EPYC, Intel Xeon).", "search for sites and paths on the learned potential PET-OMAD-S v1.0.0, corrected to the DFT points so far, 2 runs (81 atoms): 198 to 532 s each on 8 vCPUs (AMD EPYC, Intel Xeon).", "PBEsol points that settle a minimum, and its search for lower states, in the DFT code (81 atoms): 777 s on 16 vCPUs (AMD EPYC).", "PBEsol points that settle a saddle, and its search for lower states, in the DFT code, 2 runs (81 atoms): 1,052 to 1,889 s each on 16 vCPUs (AMD EPYC, Intel Xeon).", "PBEsol single point of a clean slab, with the search for lower states, in the DFT code (80 atoms): 856 s on 16 vCPUs (AMD EPYC).", "PBEsol states of a free atom in the DFT code (1 atoms): 11 s on 8 vCPUs (AMD EPYC).", "PBEsol single points for the adatom's vibrations in the DFT code, 2 runs (81 atoms): 486 to 487 s each on 16 vCPUs (AMD EPYC).", "r²SCAN+rVV10 single point of a clean slab, with the search for lower states, in the DFT code (80 atoms): 2,162 s on 16 vCPUs (AMD EPYC).", "r²SCAN+rVV10 states of a free atom in the DFT code (1 atoms): 31 s on 8 vCPUs (AMD EPYC).", "r²SCAN+rVV10 points that settle a minimum, and its search for lower states, in the DFT code (81 atoms): 2,662 s on 16 vCPUs (AMD EPYC).", "r²SCAN+rVV10 points that settle a saddle, and its search for lower states, in the DFT code, 2 runs (81 atoms): 2,532 to 3,515 s each on 16 vCPUs (AMD EPYC).", "RPBE relaxation of a bulk metal in the DFT code (1 atoms): 6 s on 8 vCPUs (AMD EPYC).", "RPBE relaxation of a clean slab, 2 runs (80 atoms): 72 to 869 s each on 16 vCPUs (AMD EPYC).", "RPBE single point of a clean slab, with the search for lower states, in the DFT code (80 atoms): 989 s on 16 vCPUs (AMD EPYC).", "RPBE states of a free atom in the DFT code (1 atoms): 11 s on 8 vCPUs (AMD EPYC).", "RPBE points that settle a minimum, and its search for lower states, in the DFT code (81 atoms): 717 s on 16 vCPUs (AMD EPYC).", "RPBE points that settle a saddle, and its search for lower states, in the DFT code, 2 runs (81 atoms): 1,030 to 1,464 s each on 16 vCPUs (AMD EPYC)."]}